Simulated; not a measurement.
{"formula": "PSe", "space_group": "P2_1/c", "property": "electric field gradients and quadrupole couplings", "method": {"name": "r²SCAN+rVV10", "program": "dft", "known_error": "In our tests on 74 crystals, 83 quadrupole couplings of various elements lay typically 10% from the measured ones, and within 25% four times in five, though small ones can be far off."}, "notes": ["The gradients are for atoms at rest. Vzz is the tensor's principal value of largest size. A site's number counts its element's sites in the structure's order.", "The remaining notes are on the crystal's structure and ground state.", "The gap in r²SCAN+rVV10 is typically 20 to 30% too narrow, by our tests."], "caution": "The crystal's structure or ground state is in some doubt; see the notes after the results.", "structure": {"cell": {"a": 11.145, "b": 7.328, "c": 11.443, "beta": 115.52}, "sites": [["P", "4e", 0.17, 0.1941, 0.2413], ["P", "4e", 0.1747, 0.6295, 0.3061], ["P", "4e", 0.2648, 0.0062, 0.1565], ["P", "4e", 0.3271, 0.6922, 0.9467], ["Se", "4e", 0.1059, 0.7141, 0.6149], ["Se", "4e", 0.1945, 0.0521, 0.428], ["Se", "4e", 0.3274, 0.0801, 0.8069], ["Se", "4e", 0.4393, 0.6078, 0.8308]], "relaxed_in": "r²SCAN+rVV10", "starting_structure": "a calculated one from the Materials Project"}, "values": {"sites": {"P1": {"Vzz_1e21_V_per_m2": -11.0, "asymmetry": 0.22, "Vzz_axis": "at 49° to its shortest bond (to P)"}, "P2": {"Vzz_1e21_V_per_m2": -11.5, "asymmetry": 0.22, "Vzz_axis": "at 45° to its shortest bond (to P)"}, "P3": {"Vzz_1e21_V_per_m2": -10.8, "asymmetry": 0.38, "Vzz_axis": "at 54° to its shortest bond (to P)"}, "P4": {"Vzz_1e21_V_per_m2": -10.6, "asymmetry": 0.39, "Vzz_axis": "at 55° to its shortest bond (to P)"}, "Se1": {"Vzz_1e21_V_per_m2": -46.1, "asymmetry": 0.7}, "Se2": {"Vzz_1e21_V_per_m2": -48.1, "asymmetry": 0.68}, "Se3": {"Vzz_1e21_V_per_m2": -44.6, "asymmetry": 0.35}, "Se4": {"Vzz_1e21_V_per_m2": -45.7, "asymmetry": 0.71}}}, "ground_state": {"method": "r²SCAN+rVV10", "program": "dft", "energy_above_hull_meV_per_atom": 0, "magnetic_order": "none"}, "notes_on_the_results": {"notes": ["By Löwdin's projections, P1's p orbital along the axis of Vzz holds 1.35 electrons, and the two across it 0.90 each on average; P2's p orbital along the axis of Vzz holds 1.34 electrons, and the two across it 0.89 each on average; P3's p orbital along the axis of Vzz holds 1.35 electrons, and the two across it 0.90 each on average. These counts move charge from anions to cations, so they compare only between sites with like neighbours, and to about 0.03 electron. In our tests such counts followed large changes of a gradient, but not always those of about 10%.", "The remaining notes are on the crystal's structure and ground state.", "Learned potentials relaxed some other structures of this formula and put them higher, and DFT didn't calculate them, so one may still be lower."]}, "run_times": {"this_property": ["r²SCAN+rVV10 single point with electric field gradients (32 atoms, 48 k-points): 27 s on 16 vCPUs (AMD EPYC).", "r²SCAN+rVV10 single point (32 atoms, 48 k-points): 39 s on 16 vCPUs (AMD EPYC).", "Together these used 18 vCPU-minutes."]}}